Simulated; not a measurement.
{"formula": "Cs2SnF6", "space_group": "P-3m1", "property": "phonon spectrum", "method": {"name": "harmonic phonons by finite displacements in r²SCAN", "program": "The DFT code for the forces and phonopy 4.13 for the interpolation, with our own scripts for the force constants and sums", "known_error": "In our tests of r²SCAN on insulators without moments, the highest optical frequency at Γ, without any longitudinal shift, was typically 1.3% from the measured one (91 crystals) and the entropy at 298 K 1.2% (62), with nine in ten within about 6 and 4%, but one soft polar mode was 30% too low."}, "notes": ["The force constants are from frozen waves at 6 distinct wavevectors, on a superlattice that is at least 12 Å across.", "The LO–TO splitting is from Born charges and ε∞ found by perturbation theory with r²SCAN.", "The optical frequencies at Γ are without the shift of the longitudinal modes.", "The sums over the modes are given whether or not the crystal survives to each temperature, and leave out anharmonicity and thermal expansion.", "An instability between the calculated wavevectors could be missed, as could a weak one to a uniform strain.", "The Debye temperature is that of a Debye spectrum with the same mean frequency, and can lie far from the usual one, which rests on the sound waves.", "The dispersion's lines are in the reciprocal axes of the conventional cell, and run from Γ up to the wave that doubles the primitive cell. A point with * is interpolated, which is least sure for the lowest branches, and can make a real mode imaginary. At ζ = 0 the longitudinal modes have their shift for that direction.", "The values leave out spin–orbit coupling.", "The remaining notes are on the crystal's structure and ground state.", "The gap of a halide in r²SCAN is typically 25 to 35% too narrow, by our tests."], "caution": "The crystal's structure or ground state is in some doubt; see the notes after the results.", "structure": {"cell": {"a": 6.328, "c": 4.998}, "sites": [["Cs", "2d", "1/3", "2/3", 0.3019], ["Sn", "1a", 0, 0, 0], ["F", "6i", 0.1504, 0.8496, 0.7809]], "relaxed_in": "r²SCAN", "starting_structure": "a calculated one from the Materials Project"}, "values": {"has_imaginary_modes": false, "highest_frequency_cm-1": 577, "optical_frequencies_at_gamma_cm-1": [56, 68, 68, 68, 81, 81, 84, 86, 86, 161, 161, 180, 210, 238, 238, 242, 242, 245, 452, 452, 529, 540, 540, 556], "highest_longitudinal_frequency_at_gamma_cm-1": 577, "frequencies_at_zone_boundary_cm-1": {"M": [42, 43, 47, 51, 53, 66, 79, 84, 85, 87, 90, 93, 160, 165, 187, 207, 234, 244, 245, 251, 275, 451, 467, 521, 540, 556, 572], "L": [44, 47, 52, 53, 68, 74, 77, 79, 81, 86, 87, 102, 138, 143, 182, 218, 240, 246, 251, 256, 268, 456, 472, 533, 536, 544, 555], "A": [46, 46, 56, 56, 61, 72, 74, 81, 81, 83, 83, 92, 140, 140, 177, 229, 243, 243, 244, 244, 264, 456, 456, 536, 536, 556, 558]}, "dispersion_cm-1": {"(ζ, 0, 0)": {"ζ = 0": [0, 0, 0, 56, 67, 67, 68, 81, 81, 84, 86, 114, 161, 162, 180, 210, 238, 238, 242, 245, 280, 452, 452, 529, 540, 556, 577], "ζ = 1/4*": [24, 24, 47, 54, 61, 63, 68, 78, 83, 87, 91, 107, 160, 163, 183, 209, 236, 244, 244, 245, 278, 451, 459, 526, 540, 556, 575], "ζ = 1/2": [42, 43, 47, 51, 53, 66, 79, 84, 85, 87, 90, 93, 160, 165, 187, 207, 234, 244, 245, 251, 275, 451, 467, 521, 540, 556, 572]}, "(ζ, ζ, 0)": {"ζ = 0": [0, 0, 0, 56, 67, 67, 68, 81, 81, 84, 86, 114, 161, 162, 180, 210, 238, 238, 242, 245, 280, 452, 452, 529, 540, 556, 577], "ζ = 1/3*": [43, 46, 46, 56, 60, 60, 83, 83, 84, 84, 86, 94, 163, 163, 188, 207, 237, 237, 244, 266, 266, 459, 459, 520, 556, 557, 557], "ζ = 1/2": [42, 43, 47, 51, 53, 66, 79, 84, 85, 87, 90, 93, 160, 165, 187, 207, 234, 244, 245, 251, 275, 451, 467, 521, 540, 556, 572]}, "(0, 0, ζ)": {"ζ = 0": [0, 0, 0, 56, 67, 67, 81, 81, 84, 86, 86, 94, 161, 161, 180, 238, 238, 242, 242, 245, 249, 452, 452, 540, 540, 556, 566], "ζ = 1/4": [27, 27, 41, 59, 65, 65, 80, 80, 84, 84, 88, 90, 151, 151, 178, 234, 241, 241, 242, 242, 259, 454, 454, 538, 538, 555, 562], "ζ = 1/2": [46, 46, 56, 56, 61, 72, 74, 81, 81, 83, 83, 92, 140, 140, 177, 229, 243, 243, 244, 244, 264, 456, 456, 536, 536, 556, 558]}}, "density_of_states": {"bin_width_cm-1": 40, "percent_of_modes": [3, 25, 16, 6, 5, 7, 16, 0, 0, 0, 0, 7, 0, 13, 2]}, "mean_frequency_cm-1": 218, "mean_frequency_by_element_cm-1": {"Cs": 63, "Sn": 214, "F": 270}, "debye_temperature_of_the_mean_frequency_K": 418, "widest_gap_cm-1": 171, "branch_groups": [{"branches": 12, "range_cm-1": [0, 114], "kinetic_energy_percent": {"Cs": 50, "F": 37, "Sn": 13}}, {"branches": 2, "range_cm-1": [138, 165], "kinetic_energy_percent": {"F": 100}}, {"branches": 1, "range_cm-1": [177, 188], "kinetic_energy_percent": {"F": 100}}, {"branches": 6, "range_cm-1": [207, 280], "kinetic_energy_percent": {"F": 88, "Sn": 12}}, {"branches": 2, "range_cm-1": [451, 472], "kinetic_energy_percent": {"F": 100}}, {"branches": 4, "range_cm-1": [520, 577], "kinetic_energy_percent": {"F": 84, "Sn": 16}}], "zero_point_energy_meV_per_atom": 40.5, "vibrational_free_energy_meV_per_atom": {"50 K": 39, "100 K": 34, "200 K": 13, "298 K": -18, "600 K": -152, "1000 K": -389}, "vibrational_entropy_J_per_K_mol_atoms": {"50 K": 6.0, "100 K": 14.0, "200 K": 25.8, "298 K": 34.2, "600 K": 50.4, "1000 K": 62.8}, "isochoric_heat_capacity_J_per_K_mol_atoms": {"50 K": 8.9, "100 K": 14.3, "200 K": 19.6, "298 K": 21.9, "600 K": 24.1, "1000 K": 24.6}, "isochoric_specific_heat_at_298_K_J_per_g_K": 0.396, "mean_on_site_force_constant_N_per_m": {"Cs": 34, "Sn": 573, "F": 115}, "rms_displacement_along_one_axis_at_298_K_Å": {"Cs": 0.142, "Sn": 0.117, "F": 0.163}, "rms_displacement_along_one_axis_at_0_K_Å": {"Cs": 0.048, "Sn": 0.04, "F": 0.074}, "rms_displacement_by_axis_at_298_K_Å": {"Cs": {"c": 0.152, "perpendicular to c": 0.137}, "Sn": {"c": 0.126, "perpendicular to c": 0.113}, "F": {"c": 0.17, "perpendicular to c": 0.159}}}, "ground_state": {"method": "r²SCAN", "program": "dft", "energy_above_hull_meV_per_atom": 0, "magnetic_order": "none"}, "notes_on_the_results": {"notes": ["The zone's boundary is listed only where a wave doubles the cell. The softest mode there has 40% of its kinetic energy on Cs, 33% on Sn and 27% on F, and moves the atoms mostly perpendicular to c.", "The remaining notes are on the crystal's structure and ground state.", "Learned potentials relaxed some other structures of this formula and put them higher, and DFT didn't calculate them, so one may still be lower."]}, "run_times": {"this_property": ["r²SCAN single point, 9 runs (9 atoms, 128 k-points): 9 to 19 s each on 4 vCPUs (AMD EPYC), summing to 2.4 min.", "r²SCAN single point, 34 runs: from 8 s (18 atoms, 64 k-points) to 26 s (36 atoms, 32 k-points) on 16 vCPUs (AMD EPYC), summing to 7.6 min.", "r²SCAN DFPT permittivity and Born charges with their ground state (9 atoms, 80 k-points, further k-points of its own for the field's response): 13 s on 4 vCPUs (Intel Xeon 6975P-C).", "phonopy, phonon spectrum and thermal properties from given force constants (9 atoms): 3 s on 4 vCPUs (AMD EPYC).", "phonopy, phonon density of states from given force constants (9 atoms): 2 s on 4 vCPUs (AMD EPYC).", "phonopy, phonon dispersion from given force constants (9 atoms): 1 s on 4 vCPUs (Intel Xeon).", "Together these used 2.2 vCPU-hours."]}}